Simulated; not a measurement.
{"material": "I4/mcm Co₂B(101) on I4/m Zr₅Te₄(110)", "family": "joints between two conductors", "design": {"substrate": "Zr5Te4", "film": "Co2B", "fit": 1}, "method": "One abrupt interface between two stoichiometric slabs in vacuum, at 0 K, with the film strained to the substrate. Indices are on the axes of each space group's standard setting. Each crystal was relaxed beforehand in r²SCAN+rVV10 in VASP. The learned potential PET-MAD ranked its faces and endings, and with D3 chose the arrangement, and but for magnetic metals and some other magnets set the film's thinning and inner displacements and each slab's far face, which DFT holds as they are. r²SCAN+rVV10 in our DFT code (PAW, 480 eV, dipole correction) relaxed up to 6 Å on each side of the interface, and the same atoms of each slab alone, for up to three pairs of endings. The values are those of the pair with the highest work of separation less the cost of its two cuts, which is the potential's less what the bare slabs gain in DFT.", "check_against_measurements": {"summary": "The works were compared with published values for 30 pairs. The 6 pairs of solid elements, whose values rest on estimated surface energies, were 0.27 J/m² off (root mean square), but the 24 of a metal on a carbide, nitride or boride, mostly measured as liquid drops and then raised by 28% (the median by which the solid metals' calculated surface energies exceed their liquids' measured surface tensions), were 1.3 J/m² too high on average, and their differences hardly beat predicting none (1.15 against 1.26 J/m²). The work functions of 41 faces, nearly all of elements, were 0.31 eV off, and 0.11 eV too low on average. Works between other compounds, and the distance, are unchecked. About a fifth of the library was added after this comparison: most of its magnets, ordered alloys and semimetals, every crystal of over 24 atoms, and those with Pr, Nd or a noble gas.", "properties": {"work of separation": {"bar": "missed, with an error in a change of 1.18 J/m², against a bar of 0.45 and 1.44 for predicting no change", "least_change_taken_as_resolved": "1.45 J/m²"}, "contact potential": {"bar": "missed, with an error in a change of 0.41 eV, against a bar of 0.30 and 0.82 for predicting no change", "least_change_taken_as_resolved": "0.45 eV"}}}, "warnings": ["Nothing tests how far the two crystals would react in time, or whether this interface could be grown. Other faces, endings or oxygen contents can give very different values."], "substrate": {"formula": "Zr5Te4", "space_group": "I4/m", "lattice_lengths_A": [10.804, 10.804, 3.87], "face": "(110)", "cells_in_the_ending": 1, "outer_planes_before_relaxing": "ZrTe, Te at 0.8 Å, Zr at 2.1 Å, Zr at 2.5 Å", "on_the_relaxed_bare_face": "each element's outermost atom lies at a depth of 0.0 Å for Te and 0.3 Å for Zr", "bare_work_function_eV": 3.6}, "film": {"formula": "Co2B", "space_group": "I4/mcm", "lattice_lengths_A": [4.914, 4.914, 4.244], "face": "(101)", "cells_in_the_ending": 1, "outer_planes_before_relaxing": "CoB, Co at 0.5 Å, CoB at 1.7 Å, Co at 2.1 Å", "on_the_relaxed_bare_face": "each element's outermost atom lies at a depth of 0.0 Å for Co and 0.3 Å for B", "note": "The lattice lengths are the unstrained crystal's, and the bare levels the strained film's.", "bare_work_function_eV": 4.71}, "fit": "4 cells of Co₂B(101) on 2 of Zr₅Te₄(110), with [13-1] along [001], in 59.1 Å² and 120 atoms; the film is strained by −2.9% and −4.6% in the plane and +4.1% along its normal", "values": {"work_of_separation_J_per_m2": 2.2, "shortest_distance_across_A": 2.48, "contact_potential_eV": 1.12}, "standard_errors": {}, "definitions": {"work_of_separation_J_per_m2": "The energy to part the interface into two relaxed slabs, with the film still strained.", "shortest_distance_across_A": "The shortest distance between an atom of the substrate and one of the film.", "contact_potential_eV": "The film's work function less the substrate's, on the bare faces that join."}, "search": ["the learned potential PET-MAD, with D3's dispersion, relaxed 32 placings, and has a work of separation of 2.21 J/m² for this one", "Zr₅Te₄ ends, before relaxing and in one cell of its face, in ZrTe, Te at 0.8 Å, Zr at 2.1 Å, Zr at 2.5 Å", "Co₂B ends, before relaxing and in one cell of its face, in CoB, Co at 0.5 Å, CoB at 1.7 Å, Co at 2.1 Å", "the potential has no spin, and was given Ni in place of Co", "in the search, ferromagnetic Co₂B kept its bulk's structure throughout"], "other_endings": [], "bonding": "shortest distance across 2.48 Å (Co–Te, the film's atom first); contacts within 1.17 times their covalent radii and 0.7 Å of both atoms' shortest: Co–Te 10.1 per nm² at 2.48–2.98 Å, B–Zr 3.4 per nm² at 2.53–2.60 Å, Co–Zr 10.1 per nm² at 2.54–3.00 Å", "structure": {"cell_A": [[-7.739, 0.0, 0.0], [1.935, -7.64, 0.0], [0.0, 0.0, 38.4]], "symbols": "Te Zr Te Zr Zr Zr Te Zr Te Te Zr Te Zr Zr Zr Te Zr Te Te Zr Te Zr Zr Zr Te Zr Te Te Zr Te Zr Zr Zr Te Zr Te Co B Co Co B Co Co B Co Co B Co Co B Co Co B Co Co B Co Co B Co Co B Co Co B Co Co B Co Co B Co Co B Co Co B Co Co B Co Co B Co Co B Co Co B Co Co B Co Co B Co Co B Co Co B Co Co B Co Co B Co Co B Co Co B Co Co B Co Co B Co", "substrate_atoms": 36, "positions_from_the_learned_potential_A": [[-5.81, -5.96, 6.55], [-5.81, -0.45, 6.91], [-0.0, -2.58, 7.34], [0.0, -5.2, 8.64], [-3.87, -0.01, 9.16], [-5.8, -2.46, 9.56], [-5.8, -5.1, 10.87], [-0.0, -7.19, 11.58], [0.0, -1.76, 11.65], [-0.0, -5.88, 14.21], [-0.0, -0.45, 14.28], [-5.81, -2.55, 14.94], [-5.83, -5.19, 16.33], [0.02, -7.6, 16.74], [-0.02, -2.49, 17.1], [-0.03, -5.06, 18.58], [-5.72, -7.07, 19.54], [-5.89, -1.85, 19.16], [-1.94, -5.96, 6.55], [-1.94, -0.45, 6.91], [-3.87, -2.58, 7.34], [-3.87, -5.2, 8.64], [-0.0, -0.01, 9.16], [-1.93, -2.46, 9.56], [-1.93, -5.1, 10.87], [-3.87, -7.19, 11.58], [-3.87, -1.76, 11.65], [-3.87, -5.88, 14.21], [-3.87, -0.45, 14.28], [-1.95, -2.54, 14.94], [-1.9, -5.19, 16.3], [-5.8, -0.0, 16.76], [-3.88, -2.46, 17.13], [-3.83, -5.09, 18.46], [-1.97, -7.22, 19.34], [-1.93, -1.78, 19.11], [1.29, -6.6, 31.85], [-4.51, -6.06, 31.57], [-6.43, -0.45, 31.3], [-3.04, -6.64, 30.17], [-4.0, -4.84, 29.9], [-5.45, -6.22, 29.63], [-6.38, -0.33, 28.5], [-0.09, -1.71, 28.23], [-3.46, -5.64, 27.96], [-5.4, -6.1, 26.83], [-7.32, -0.48, 26.56], [-3.45, -7.59, 26.28], [-3.41, -5.52, 25.16], [-4.87, -6.9, 24.89], [-6.78, -1.28, 24.61], [-3.4, -7.47, 23.49], [-4.35, -5.67, 23.21], [-5.8, -7.05, 22.94], [-6.73, -1.16, 21.81], [-3.83, -4.45, 21.54], [-3.82, -6.47, 21.27], [-4.03, -0.87, 31.85], [-2.09, -0.33, 31.57], [-2.08, -2.36, 31.3], [-0.63, -0.91, 30.17], [0.36, -6.75, 29.9], [-3.03, -0.49, 29.63], [-2.03, -2.24, 28.5], [-3.48, -3.62, 28.23], [0.89, -7.55, 27.96], [-2.98, -0.37, 26.83], [-2.96, -2.39, 26.56], [-1.03, -1.86, 26.28], [0.94, -7.43, 25.16], [-2.45, -1.17, 24.89], [-2.43, -3.19, 24.61], [-0.98, -1.74, 23.49], [0.0, -7.58, 23.21], [-3.38, -1.32, 22.94], [-2.38, -3.07, 21.81], [0.52, -6.36, 21.54], [-1.4, -0.74, 21.27], [0.32, -2.78, 31.85], [-5.48, -2.24, 31.57], [-5.46, -4.27, 31.3], [-4.01, -2.82, 30.17], [-4.96, -1.02, 29.9], [-6.42, -2.4, 29.63], [-5.42, -4.15, 28.5], [0.87, -5.53, 28.23], [-4.43, -1.82, 27.96], [-6.37, -2.28, 26.83], [-6.35, -4.3, 26.56], [-4.41, -3.77, 26.28], [-4.38, -1.7, 25.16], [-5.83, -3.08, 24.89], [-5.82, -5.1, 24.61], [-4.36, -3.65, 23.49], [-5.32, -1.85, 23.21], [-6.77, -3.23, 22.94], [-5.77, -4.98, 21.81], [-4.8, -0.63, 21.54], [-4.78, -2.65, 21.27], [-3.06, -4.69, 31.85], [-1.13, -4.15, 31.57], [-1.11, -6.18, 31.3], [0.34, -4.73, 30.17], [-0.61, -2.93, 29.9], [-2.06, -4.31, 29.63], [-1.06, -6.06, 28.5], [-2.51, -7.44, 28.23], [-0.08, -3.73, 27.96], [-2.01, -4.19, 26.83], [-2.0, -6.21, 26.56], [-0.06, -5.68, 26.28], [-0.03, -3.61, 25.16], [-1.48, -4.99, 24.89], [-1.46, -7.01, 24.61], [-0.01, -5.56, 23.49], [-0.96, -3.76, 23.21], [-2.41, -5.14, 22.94], [-1.41, -6.89, 21.81], [-0.45, -2.54, 21.54], [-0.43, -4.56, 21.27]], "relaxed_positions_A": [[-5.81, -5.96, 6.55], [-5.81, -0.45, 6.91], [-0.0, -2.58, 7.34], [0.0, -5.2, 8.64], [-3.87, -0.01, 9.16], [-5.8, -2.46, 9.56], [-5.8, -5.1, 10.87], [0.0, -7.19, 11.58], [0.0, -1.76, 11.65], [0.0, -5.88, 14.21], [0.0, -0.45, 14.28], [-5.8, -2.57, 14.95], [-5.79, -5.21, 16.36], [0.02, -7.65, 16.76], [-0.03, -2.52, 17.1], [-0.05, -5.1, 18.54], [-5.79, -7.09, 19.61], [-5.91, -1.86, 19.16], [-1.94, -5.96, 6.55], [-1.94, -0.45, 6.91], [-3.87, -2.58, 7.34], [-3.87, -5.2, 8.64], [-0.0, -0.01, 9.16], [-1.93, -2.46, 9.56], [-1.93, -5.1, 10.87], [-3.87, -7.19, 11.58], [-3.87, -1.76, 11.65], [-3.87, -5.88, 14.21], [-3.87, -0.45, 14.28], [-1.95, -2.55, 14.94], [-1.94, -5.19, 16.3], [-5.8, -0.04, 16.75], [-3.88, -2.54, 17.14], [-3.82, -5.19, 18.52], [-1.93, -7.27, 19.44], [-1.93, -1.84, 19.16], [1.31, -6.57, 31.82], [-4.5, -6.04, 31.55], [-6.41, -0.42, 31.28], [-3.03, -6.61, 30.15], [-3.98, -4.82, 29.88], [-5.43, -6.19, 29.61], [-6.36, -0.3, 28.48], [-0.08, -1.68, 28.21], [-3.45, -5.61, 27.94], [-5.38, -6.08, 26.81], [-7.3, -0.46, 26.54], [-3.43, -7.57, 26.26], [-3.4, -5.49, 25.12], [-4.84, -6.89, 24.88], [-6.76, -1.27, 24.63], [-3.39, -7.41, 23.46], [-4.37, -5.61, 23.13], [-5.77, -7.07, 22.92], [-6.75, -1.12, 21.67], [-3.86, -4.45, 21.67], [-3.77, -6.42, 21.24], [-4.01, -0.84, 31.82], [-2.08, -0.31, 31.55], [-2.06, -2.33, 31.28], [-0.61, -0.88, 30.15], [0.37, -6.73, 29.88], [-3.01, -0.46, 29.61], [-2.01, -2.21, 28.48], [-3.46, -3.59, 28.21], [0.91, -7.52, 27.94], [-2.96, -0.35, 26.81], [-2.95, -2.37, 26.54], [-1.01, -1.84, 26.26], [0.97, -7.4, 25.12], [-2.41, -1.15, 24.89], [-2.41, -3.18, 24.64], [-0.94, -1.71, 23.49], [0.01, -7.56, 23.19], [-3.37, -1.31, 23.0], [-2.41, -3.04, 21.74], [0.52, -6.44, 21.6], [-1.46, -0.78, 21.34], [0.34, -2.75, 31.82], [-5.46, -2.22, 31.55], [-5.45, -4.24, 31.28], [-3.99, -2.79, 30.15], [-4.95, -1.0, 29.88], [-6.4, -2.37, 29.61], [-5.4, -4.12, 28.48], [0.89, -5.5, 28.21], [-4.41, -1.79, 27.94], [-6.35, -2.26, 26.81], [-6.33, -4.28, 26.54], [-4.4, -3.75, 26.26], [-4.37, -1.67, 25.14], [-5.8, -3.07, 24.88], [-5.79, -5.1, 24.62], [-4.35, -3.6, 23.47], [-5.33, -1.78, 23.15], [-6.74, -3.21, 22.95], [-5.8, -4.98, 21.74], [-4.76, -0.58, 21.69], [-4.77, -2.62, 21.32], [-3.04, -4.66, 31.82], [-1.11, -4.13, 31.55], [-1.09, -6.15, 31.28], [0.36, -4.7, 30.15], [-0.59, -2.91, 29.88], [-2.04, -4.28, 29.61], [-1.04, -6.03, 28.48], [-2.49, -7.41, 28.21], [-0.06, -3.7, 27.94], [-1.99, -4.17, 26.81], [-1.98, -6.19, 26.54], [-0.04, -5.66, 26.26], [-0.01, -3.58, 25.12], [-1.45, -4.98, 24.87], [-1.44, -6.99, 24.64], [0.02, -5.52, 23.45], [-0.97, -3.71, 23.12], [-2.4, -5.09, 22.94], [-1.41, -6.84, 21.9], [-0.45, -2.56, 21.7], [-0.42, -4.6, 21.27]], "largest_force_eV_per_A": 0.065}, "run_times": ["structure search with the learned potential PET-MAD and D3 (120 atoms): 185 s on 16 vCPUs (AMD EPYC).", "r²SCAN+rVV10 relaxation of a slab in our DFT code, 3 runs (36 to 120 atoms): 35 to 865 s each on 16 vCPUs (AMD EPYC).", "r²SCAN+rVV10 single point of a slab in our DFT code (120 atoms): 5,793 s on 16 vCPUs (AMD EPYC).", "r²SCAN+rVV10 single point of a slab in our DFT code, 2 runs (36 to 84 atoms): 22 to 108 s each on 16 vCPUs (AMD EPYC)."]}